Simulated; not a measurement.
{"material": "amorphous B₀.₈La₀.₂O₁.₅ on GaN", "family": "amorphous insulators on GaN and silicon carbide", "design": {"channel": "GaN", "host": "B", "guest": "La", "share": 0.2, "nitrogen": 0}, "what": "one cell of amorphous B₀.₈La₀.₂O₁.₅", "formula": "La10B40O75", "method": "Quenched from the melt with the learned potential PET-MAD, which also gave the vibrations, and relaxed with its cell in r²SCAN (our DFT code). The gap with vibrations is from one snapshot, so its difference from the gap at rest is noisy. A gap is at Γ. It passes over one filled level for every 20 anions, and up to as many empty ones that are spread over fewer than ten atoms. The optical permittivity is from r²SCAN in VASP.", "check_against_measurements": {"summary": "Barriers for holes were compared with 18 photoemission values from three groups, mostly of simple oxides on GaN. A change of insulator within one group's values was 0.63 eV off, against 1.03 eV for predicting no change, but among the metal oxides alone it was hardly better than predicting no change. Barriers for electrons failed the same check (1.6 eV off, no better than no change), and oxynitrides, the interface's own dipole and the other properties are unchecked.", "properties": {"barrier for holes": {"bar": "missed, with an error in a change of 0.63 eV, where 0.5 was allowed and predicting no change gives 1.03", "least_change_taken_as_resolved": "0.65 eV"}}, "failed": {"barrier for electrons": "an error in a change of 1.63 eV, against a bar of 0.50 and 1.60 for predicting no change"}}, "known_limit": "Against 12 measured cases on GaN and SiC, ten of this method's conduction edges were within about 0.8 eV, as often high as low. MgO's was about 3 eV too low, and that of an oxide of Al and Ti 1.5 eV too high. So a change in the barrier for electrons between insulators was no better than predicting none.", "caveats": ["By our own rule, a cell is partly crystallised if its cations' strongest Bragg peak is over half a perfect crystal's. Glassy ones have 0.15 to 0.4 of it, and some lie between.", "The hybrid's gaps of these glasses can miss those of real films by about 2 eV either way. Silica's is 9.9 eV against a measured 8.9 (Afanas'ev and Stesmans, 2000), and MgO's barriers on GaN are 2.3 eV for holes and 0.1 for electrons, against a measured 1.2 and 2.8 (Supardan and colleagues, 2019)."], "quench_ps": 14.7, "partly_crystallised": false, "density_g_cm3": 2.975, "optical_permittivity_zz": 2.591, "gap_ev": {"r2scan": 4.985, "hse06": 6.425, "dielectric_dependent_pbe0": 8.518, "dielectric_dependent_pbe0_with_vibrations": 8.088}, "cations": {"B": {"anions_around": 2.975, "median_bond_angstrom": 1.379}, "La": {"anions_around": 7.5, "median_bond_angstrom": 2.537}}, "largest_force_left_ev_angstrom": 0.041, "structure_from_learned_potential": {"lattice_angstrom": [[11.933, 0.0, 0.0], [0.0, 11.933, 0.0], [0.0, 0.0, 11.933]], "sites_fractional": [["O", 0.8801, 0.1689, 0.1116], ["O", 0.0668, 0.1339, 0.0645], ["O", 0.1895, 0.5147, 0.3264], ["O", 0.0679, 0.6946, 0.4812], ["B", 0.7852, 0.411, 0.5759], ["O", 0.6751, 0.3613, 0.2184], ["B", 0.3865, 0.9564, 0.8198], ["O", 0.4583, 0.036, 0.7739], ["B", 0.6024, 0.3129, 0.1506], ["O", 0.9769, 0.3028, 0.999], ["O", 0.5851, 0.0968, 0.9215], ["O", 0.4257, 0.4715, 0.5968], ["B", 0.334, 0.4879, 0.53], ["O", 0.1976, 0.1218, 0.4349], ["B", 0.4761, 0.8084, 0.6542], ["O", 0.2068, 0.2232, 0.9542], ["B", 0.013, 0.842, 0.7386], ["B", 0.2994, 0.2902, 0.9611], ["B", 0.3244, 0.0982, 0.1659], ["B", 0.9394, 0.6863, 0.2595], ["La", 0.0854, 0.6991, 0.0181], ["La", 0.9317, 0.9909, 0.1786], ["B", 0.9642, 0.277, 0.7362], ["B", 0.2797, 0.3768, 0.1451], ["O", 0.0103, 0.3962, 0.2392], ["B", 0.7212, 0.9462, 0.3761], ["La", 0.8405, 0.452, 0.1488], ["O", 0.9017, 0.6008, 0.3094], ["B", 0.2776, 0.4503, 0.334], ["O", 0.8017, 0.3837, 0.952], ["O", 0.8705, 0.1257, 0.4877], ["B", 0.536, 0.1222, 0.1746], ["O", 0.5057, 0.2888, 0.5782], ["O", 0.6541, 0.9769, 0.4511], ["La", 0.4255, 0.6884, 0.8669], ["O", 0.2377, 0.6434, 0.899], ["B", 0.5301, 0.6319, 0.1208], ["B", 0.7998, 0.722, 0.0369], ["O", 0.8945, 0.7575, 0.5592], ["O", 0.5807, 0.344, 0.0369], ["O", 0.5254, 0.7082, 0.0405], ["O", 0.9084, 0.88, 0.7147], ["B", 0.5594, 0.0825, 0.8143], ["B", 0.5374, 0.7794, 0.2893], ["O", 0.2443, 0.7145, 0.139], ["O", 0.5259, 0.2369, 0.1978], ["O", 0.2904, 0.9389, 0.7555], ["O", 0.3335, 0.3974, 0.2448], ["O", 0.0273, 0.5372, 0.1027], ["O", 0.5605, 0.811, 0.7406], ["O", 0.3342, 0.5062, 0.7965], ["B", 0.3004, 0.137, 0.3728], ["La", 0.5704, 0.9255, 0.046], ["O", 0.0542, 0.3396, 0.7674], ["O", 0.4009, 0.1473, 0.418], ["O", 0.2785, 0.1454, 0.2597], ["O", 0.529, 0.6652, 0.2351], ["O", 0.2551, 0.5626, 0.5476], ["O", 0.7952, 0.9184, 0.3063], ["La", 0.5192, 0.0751, 0.563], ["O", 0.0554, 0.0868, 0.5714], ["B", 0.4112, 0.4193, 0.8362], ["B", 0.4746, 0.3771, 0.6398], ["La", 0.5254, 0.3369, 0.3844], ["O", 0.5352, 0.8714, 0.2358], ["B", 0.8904, 0.3206, 0.9249], ["O", 0.8859, 0.9419, 0.9274], ["O", 0.5579, 0.5257, 0.3894], ["B", 0.2319, 0.5503, 0.8309], ["O", 0.6243, 0.126, 0.7288], ["O", 0.0335, 0.2378, 0.4457], ["O", 0.6316, 0.0714, 0.1585], ["O", 0.3336, 0.4191, 0.4331], ["O", 0.9805, 0.7678, 0.2057], ["O", 0.0423, 0.0869, 0.3051], ["O", 0.13, 0.5165, 0.7975], ["La", 0.6684, 0.2915, 0.8273], ["O", 0.2521, 0.1104, 0.6413], ["B", 0.8088, 0.8503, 0.9305], ["B", 0.2704, 0.7346, 0.2392], ["B", 0.1755, 0.147, 0.0325], ["B", 0.0747, 0.4498, 0.1622], ["O", 0.4118, 0.8909, 0.9074], ["O", 0.175, 0.408, 0.1197], ["O", 0.0679, 0.7752, 0.6621], ["B", 0.9964, 0.9081, 0.9343], ["B", 0.5269, 0.4462, 0.0236], ["O", 0.4341, 0.0653, 0.1571], ["B", 0.5509, 0.6265, 0.3538], ["O", 0.4793, 0.4791, 0.9263], ["O", 0.7366, 0.3954, 0.669], ["B", 0.0094, 0.7401, 0.5631], ["O", 0.7574, 0.8333, 0.0486], ["O", 0.0566, 0.863, 0.8425], ["O", 0.5324, 0.5176, 0.1129], ["B", 0.7754, 0.1686, 0.4709], ["B", 0.845, 0.8213, 0.6397], ["O", 0.5538, 0.7347, 0.3968], ["B", 0.0812, 0.1512, 0.3837], ["O", 0.7825, 0.6313, 0.0963], ["O", 0.712, 0.8565, 0.8551], ["La", 0.2597, 0.7527, 0.5332], ["O", 0.94, 0.2399, 0.6335], ["O", 0.8838, 0.2611, 0.8222], ["La", 0.0269, 0.4855, 0.4374], ["O", 0.4025, 0.7227, 0.6734], ["B", 0.2566, 0.998, 0.6639], ["O", 0.2569, 0.0784, 0.0765], ["O", 0.4967, 0.3837, 0.7545], ["O", 0.3526, 0.3212, 0.8682], ["B", 0.17, 0.0752, 0.5529], ["O", 0.7321, 0.8217, 0.6524], ["O", 0.3418, 0.3236, 0.0645], ["B", 0.983, 0.1767, 0.5417], ["B", 0.0738, 0.4454, 0.7236], ["O", 0.8278, 0.4262, 0.4809], ["O", 0.3019, 0.7584, 0.3368], ["O", 0.0321, 0.4801, 0.6272], ["B", 0.6738, 0.8325, 0.7501], ["O", 0.2043, 0.9513, 0.57], ["O", 0.8654, 0.7362, 0.9383], ["O", 0.0483, 0.8986, 0.0331], ["O", 0.6784, 0.2068, 0.4546], ["O", 0.4577, 0.8881, 0.5787], ["B", 0.9718, 0.2035, 0.0602]]}, "structure_after_r2scan": {"lattice_angstrom": [[11.707, 0.163, 0.061], [0.163, 12.29, -0.011], [0.061, -0.011, 11.725]], "sites_fractional": [["O", 0.8744, 0.1352, 0.0804], ["O", 0.0727, 0.1182, 0.0653], ["O", 0.1786, 0.4506, 0.3745], ["O", 0.0835, 0.6709, 0.4699], ["B", 0.7572, 0.413, 0.5846], ["O", 0.6753, 0.3476, 0.205], ["B", 0.3842, 0.9527, 0.8235], ["O", 0.4472, 0.0392, 0.7853], ["B", 0.5977, 0.304, 0.1396], ["O", 0.9785, 0.2786, 0.9926], ["O", 0.5792, 0.0963, 0.9307], ["O", 0.46, 0.4902, 0.602], ["B", 0.3914, 0.5133, 0.5101], ["O", 0.1891, 0.1172, 0.4388], ["B", 0.4766, 0.833, 0.6328], ["O", 0.2044, 0.2154, 0.951], ["B", 0.0196, 0.8168, 0.7256], ["B", 0.2845, 0.2929, 0.9646], ["B", 0.3265, 0.0942, 0.1689], ["B", 0.9318, 0.6853, 0.2655], ["La", 0.0787, 0.6944, 0.0133], ["La", 0.9215, 0.9793, 0.1782], ["B", 0.9506, 0.3212, 0.7355], ["B", 0.2736, 0.373, 0.1559], ["O", 0.9892, 0.4037, 0.2343], ["B", 0.7172, 0.9421, 0.3959], ["La", 0.8204, 0.4707, 0.1463], ["O", 0.8903, 0.6033, 0.3142], ["B", 0.2857, 0.4244, 0.3574], ["O", 0.7989, 0.371, 0.9602], ["O", 0.8702, 0.1434, 0.5512], ["B", 0.5413, 0.1152, 0.1807], ["O", 0.5185, 0.3008, 0.5842], ["O", 0.6473, 0.9707, 0.4728], ["La", 0.4385, 0.6899, 0.8548], ["O", 0.2514, 0.6596, 0.9052], ["B", 0.5622, 0.6353, 0.1057], ["B", 0.796, 0.7332, 0.0297], ["O", 0.9092, 0.68, 0.5807], ["O", 0.5661, 0.343, 0.0291], ["O", 0.5431, 0.7104, 0.0272], ["O", 0.9093, 0.8388, 0.6952], ["B", 0.5506, 0.0821, 0.8225], ["B", 0.5537, 0.7679, 0.2869], ["O", 0.2319, 0.7237, 0.142], ["O", 0.5264, 0.2284, 0.189], ["O", 0.2858, 0.9352, 0.7616], ["O", 0.3352, 0.3874, 0.2545], ["O", 0.0135, 0.5346, 0.0916], ["O", 0.5738, 0.8661, 0.6917], ["O", 0.3267, 0.5193, 0.7891], ["B", 0.2923, 0.1396, 0.3738], ["La", 0.5671, 0.9247, 0.0504], ["O", 0.997, 0.4084, 0.788], ["O", 0.3925, 0.1612, 0.4185], ["O", 0.2681, 0.14, 0.259], ["O", 0.5523, 0.6612, 0.2232], ["O", 0.3522, 0.61, 0.4785], ["O", 0.7951, 0.9153, 0.3255], ["La", 0.5004, 0.0811, 0.5702], ["O", 0.0699, 0.1309, 0.6069], ["B", 0.3949, 0.4299, 0.8406], ["B", 0.486, 0.3883, 0.646], ["La", 0.5472, 0.3297, 0.3829], ["O", 0.5433, 0.8614, 0.2415], ["B", 0.8898, 0.3107, 0.9247], ["O", 0.882, 0.9344, 0.896], ["O", 0.5816, 0.515, 0.3685], ["B", 0.2321, 0.5714, 0.8377], ["O", 0.6132, 0.1262, 0.7343], ["O", 0.0181, 0.23, 0.4397], ["O", 0.6389, 0.0621, 0.1682], ["O", 0.3675, 0.4208, 0.4436], ["O", 0.9753, 0.7618, 0.2091], ["O", 0.029, 0.0727, 0.3126], ["O", 0.1207, 0.5467, 0.8237], ["La", 0.6624, 0.2805, 0.8335], ["O", 0.2771, 0.0989, 0.6349], ["B", 0.8044, 0.8503, 0.912], ["B", 0.2484, 0.7741, 0.2335], ["B", 0.1807, 0.1375, 0.0294], ["B", 0.0596, 0.4514, 0.1576], ["O", 0.4198, 0.8824, 0.9039], ["O", 0.1714, 0.4205, 0.134], ["O", 0.0851, 0.749, 0.6556], ["B", 0.9915, 0.8981, 0.9166], ["B", 0.5321, 0.4518, 0.0173], ["O", 0.4386, 0.0588, 0.1739], ["B", 0.5701, 0.6158, 0.3432], ["O", 0.4601, 0.4871, 0.9356], ["O", 0.7255, 0.405, 0.6872], ["B", 0.0275, 0.6937, 0.5653], ["O", 0.7598, 0.8442, 0.0394], ["O", 0.0595, 0.8486, 0.8292], ["O", 0.58, 0.524, 0.0905], ["B", 0.7778, 0.1674, 0.5019], ["B", 0.8508, 0.7559, 0.6451], ["O", 0.5692, 0.7183, 0.3931], ["B", 0.0687, 0.1405, 0.3857], ["O", 0.775, 0.6505, 0.0964], ["O", 0.703, 0.8559, 0.8413], ["La", 0.2649, 0.7679, 0.5202], ["O", 0.9659, 0.3012, 0.6227], ["O", 0.8832, 0.2628, 0.812], ["La", 0.0032, 0.4677, 0.4463], ["O", 0.4242, 0.7412, 0.6673], ["B", 0.2534, 0.9934, 0.6681], ["O", 0.2709, 0.0751, 0.0702], ["O", 0.4853, 0.3834, 0.7656], ["O", 0.3218, 0.346, 0.8734], ["B", 0.1715, 0.0857, 0.5647], ["O", 0.7364, 0.7541, 0.6639], ["O", 0.327, 0.3127, 0.0727], ["B", 0.9893, 0.2021, 0.5579], ["B", 0.0649, 0.4868, 0.7389], ["O", 0.7894, 0.417, 0.482], ["O", 0.2677, 0.8243, 0.3243], ["O", 0.0705, 0.5092, 0.6298], ["B", 0.6756, 0.8269, 0.7324], ["O", 0.1761, 0.9609, 0.5874], ["O", 0.8582, 0.7362, 0.9262], ["O", 0.0334, 0.8882, 0.0222], ["O", 0.6825, 0.1894, 0.4581], ["O", 0.4246, 0.9022, 0.5587], ["B", 0.9709, 0.1788, 0.046]]}, "run_times": ["r²SCAN and HSE06 on the channel's crystal in our DFT code (4 atoms): 11 s on 16 vCPUs (Intel Xeon).", "melt, quench and vibrations of the glass with PET-MAD, 6 runs (125 atoms): 1,100 to 3,054 s each on 4 vCPUs (AMD EPYC, Intel Xeon).", "r²SCAN relaxation of the glass in our DFT code, 6 runs (125 atoms): 341 to 1,145 s each on 16 vCPUs (AMD EPYC, Intel Xeon).", "levels of the glass in our DFT code, once with HSE06 and twice with dielectric-dependent PBE0, 6 runs (125 atoms): 296 to 749 s each on 16 vCPUs (AMD EPYC, Intel Xeon).", "melt and quench of the insulator on the channel with PET-MAD, 10 runs (302 atoms): 849 to 2,115 s each on 16 vCPUs (AMD EPYC, Intel Xeon).", "r²SCAN relaxation of the stack in our DFT code, 10 runs (392 atoms): 367 to 1,324 s each on 16 vCPUs (AMD EPYC, Intel Xeon)."]}